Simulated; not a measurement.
{"formula": "La3CuAu2In3", "space_group": "P-62m", "property": "electric field gradients and quadrupole couplings", "method": {"name": "r²SCAN", "program": "dft", "known_error": "These runs use's own PAW data, which differ from the ground state's."}, "notes": ["The gradients are for atoms at rest. Vzz is the tensor's principal value of largest size. A coupling is the size of eQVzz/h, for the isotope's tabulated quadrupole moment Q (Stone, IAEA, INDC(NDS)-0833, 2021).", "Spin–orbit coupling is left out, which can move the gradients at and beside Au and In. In our tests it moved some heavy elements' by next to nothing, and Bi's in Bi₂Se₃ by over half."], "caution": "Some of these results are doubtful; see the notes after them.", "values": {"sites": {"La": {"Vzz_1e21_V_per_m2": 2.31, "asymmetry": 0.74, "isotope": "139La", "quadrupole_coupling_size_MHz": 11.5, "highest_NQR_line_MHz": 2.32}, "Cu": {"Vzz_1e21_V_per_m2": null}, "Au": {"Vzz_1e21_V_per_m2": 26.5, "asymmetry": 0.0, "Vzz_axis": "along c", "isotope": "197Au", "quadrupole_coupling_size_MHz": 351, "highest_NQR_line_MHz": 175}, "In": {"Vzz_1e21_V_per_m2": 5.68, "asymmetry": 0.23, "isotope": "115In", "quadrupole_coupling_size_MHz": 106, "highest_NQR_line_MHz": 17.6}}}, "structure": {"cell": {"a": 7.848, "c": 4.194}, "sites": [["La", "3f", 0.4131, 0, 0], ["Cu", "1a", 0, 0, 0], ["Au", "2d", "1/3", "2/3", 0.5], ["In", "3g", 0.766, 0, 0.5]], "relaxed_in": "r²SCAN", "starting_structure": "a guess, made by putting other elements into another crystal's structure, and relaxing or resizing it with learned potentials"}, "ground_state": {"method": "r²SCAN", "program": "dft", "energy_above_hull_meV_per_atom": 0, "magnetic_order": "none"}, "notes_on_the_results": {"notes": ["In 10²¹ V/m², Vzz comes out as −0.01 (asymmetry 0.00) at Cu. That isn't given as a value, since it changes much with the k-points.", "By Löwdin's projections in the DFT code, Au's d orbitals hold 9.55 electrons, and dxy + dx²−y² − (dxz + dyz)/2 − dz² is +0.01, with z along the axis of Vzz. These counts move charge from anions to cations, so they compare only between sites with like neighbours, and to about 0.03 electron. A positive imbalance makes Vzz more positive, but uneven p orbitals, which aren't counted, often outweigh it.", "The gradient at Au is less sure than the known error says. Those of linear gold(I) were 11 to 38% too small, and those of square-planar gold(III) up to 1.9 mm/s off, most of all where the measured one is near zero.", "At La and In, a coarser mesh of k-points may change the gradient by up to a quarter, or by 0.04 × 10²¹ V/m² where it is small."]}, "run_times": {"this_property": ["r²SCAN single point with electric field gradients (9 atoms, 2,420 k-points): 3.6 min on 4 vCPUs (Intel Xeon).", "r²SCAN single point with electric field gradients on a coarser k-mesh as a check (9 atoms, 960 k-points): 33 s on 4 vCPUs (AMD EPYC).", "r²SCAN single point (9 atoms, 588 k-points): 61 s on 4 vCPUs (AMD EPYC).", "Together these used 21 vCPU-minutes."]}}